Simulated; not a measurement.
{"reaction": "SiMe3(NEtMe) → SiMe2(NEtMe) + Me", "what": "Loss of Me from (ethylmethylamino)trimethylsilane as a radical, in the gas", "ligands": {"Me": "methyl", "NEtMe": "ethylmethylamido"}, "about": "Each species is calculated as one uncharged molecule in vacuum, in its lowest form found, whatever its form in a real solid, liquid or vapour. Molecules are chosen to fill series, and some have never been made.", "series": ["Loss of Me from MMe3(NEtMe) as a radical, in the gas", "Loss of X from Si(NEtMe)X3 as a radical, in the gas", "Loss of Me from SiMe3Z as a radical, in the gas"], "method": {"program": "The DFT code, in Gaussian basis sets, with all electrons and scalar relativity (X2C).", "structures": "Shapes, conformers and spins were searched with the learned potential OrbMol-v2. The lowest few of each spin were then relaxed in PBE0-D3(BJ), which also gave the harmonic vibrations. That used x2c-TZVPPall on C and H, and the energies' basis on other atoms.", "energies": "Single points on those structures, each with a search for lower electronic states, in x2c-TZVPPall (quadruple zeta from K on) with added diffuse functions, and with no counterpoise correction. Open shells are unrestricted, and so is a singlet where that lowers it. Each species has the spin that is lowest in ωB97M-V, which is the main method. ωB97M(2) is a double hybrid.", "CCSD(T)": "On restricted Hartree–Fock orbitals, in x2c-TZVPPall, plus MP2's change on going to x2c-QZVPPall with added diffuse functions. Hf to Hg instead have cc-pwCVTZ-PP and cc-pwCVQZ-PP, with core potentials. The valence is correlated, with any shells just under it, and the rest is frozen. It isn't extrapolated to a complete basis.", "thermal_terms": "An ideal gas at 1 bar, of rigid rotors with PBE0-D3(BJ)'s unscaled harmonic vibrations. The entropy of modes under about 100 cm⁻¹ is damped by Grimme's formula. Only one conformer counts, so entropies and free energies of floppy molecules are rough. All the methods share these terms, and the spin–orbit shift.", "charges_and_bond_orders": "Intrinsic charges and spin populations come from the DFT code's own form of intrinsic atomic orbitals, and bond orders are Wiberg–Mayer indices in similar orbitals.", "spin_orbit_coupling": "Only degenerate radicals' first-order lowering is counted, from their PBE0 orbitals, or for a free atom from the DFT code's built-in PBE atom."}, "check_against_measurements": "On 36 measured main-group bond enthalpies (nearly all to H, halogens or alkyls, and none of them to Ga or In), ωB97M-V is off by a mean of 10 kJ/mol (3.1%), and passes the marks that were set beforehand. Its changes between like molecules are 18% off, and 40 of the 40 clear ones have the right sign. The other methods' mean errors are PBE0-D3(BJ) 4.7% on 39, r²SCAN-D4 5.4% on 39, ωB97M(2) 3.3%, CCSD(T) 3.3% on 38. Cases that the two ωB97M functionals were probably fitted to don't count for those.", "check_of_the_search": "Of 139 random reactions that were searched again, with 2.5 times the effort and other random starts, 0 of 263 species and 2 of 32 saddles came out over 4 kJ/mol lower. The largest fall in a barrier was 41 kJ/mol (13%). The reaction enthalpies moved by a mean of 0.1 kJ/mol (0.04%). That leaves out 1 whose repeat hadn't ended.", "products_less_reactants": {"enthalpy_at_298_K_kJ_per_mol": {"ωB97M-V": 387.2, "PBE0-D3(BJ)": 363.9, "r²SCAN-D4": 346.6, "ωB97M(2)": 384.3, "CCSD(T)": 375.8}, "agreement": "The 5 values agree on its sign. They span 41 kJ/mol, or 10% of ωB97M-V's.", "its_parts_kJ_per_mol": {"ωB97M-V electronic energy": 401.6, "spin–orbit shift": 0.0, "PBE0-D3(BJ) zero-point energy": -19.8, "heating to 298 K": 5.3}, "PBE0-D3(BJ)_entropy_at_298_K_J_per_mol_K": 166, "ωB97M-V_Gibbs_energy_at_1_bar_kJ_per_mol": {"298 K": 338, "500 K": 304, "700 K": 270}, "D3(BJ)_dispersion's_part_of_PBE0's_value_kJ_per_mol": 10.1}, "the_broken_bond_in_PBE0-D3(BJ)": {"ligand": "Me", "distances_Å": {"Si–C": 1.878}, "bond_order": 0.84, "relaxed_force_constant_N_per_m": 275, "ligand's_intrinsic_charge_e": -0.32, "ligand's_Bader_charge_e": -0.72, "electronic_energy_to_part_the_unrelaxed_fragments_kJ_per_mol": 416, "their_relaxation_afterwards_kJ_per_mol": {"the rest": -1, "the ligand": -37}}, "ceilings_on_the_rate": {"method": "A rough ceiling, as no path was searched: the equilibrium constant, times the rate at which the two products would rejoin if every collision of hard spheres 5 Å across did so, and at most kT/h. A barrier to rejoining, a change of spin or the need to line up makes the real rate lower, perhaps by powers of ten. It's the forward rate alone, in the high-pressure limit, so a small molecule at a reactor's pressure can be far slower, and a surface far faster. The rates aren't checked against measurements, and an error of 10 kJ/mol changes one 8-fold at 300 °C. The methods share their entropies, whose error can be tenfold too, and isn't in the spread.", "200 °C": {"log10_of_the_rate_per_s": {"ωB97M-V": -24.0, "PBE0-D3(BJ)": -21.4, "r²SCAN-D4": -19.5, "ωB97M(2)": -23.7, "CCSD(T)": -22.8}, "spread_across_methods_in_powers_of_ten": 4.5, "in_ωB97M-V": {"set_by": "the products' parting", "ΔH_kJ_per_mol": 387, "log10_of_the_prefactor_of_exp(−ΔH/RT)_per_s": 18.8}}, "300 °C": {"log10_of_the_rate_per_s": {"ωB97M-V": -16.6, "PBE0-D3(BJ)": -14.5, "r²SCAN-D4": -12.9, "ωB97M(2)": -16.3, "CCSD(T)": -15.5}, "spread_across_methods_in_powers_of_ten": 3.7, "in_ωB97M-V": {"set_by": "the products' parting", "ΔH_kJ_per_mol": 387, "log10_of_the_prefactor_of_exp(−ΔH/RT)_per_s": 18.7}}, "400 °C": {"log10_of_the_rate_per_s": {"ωB97M-V": -11.4, "PBE0-D3(BJ)": -9.6, "r²SCAN-D4": -8.2, "ωB97M(2)": -11.2, "CCSD(T)": -10.5}, "spread_across_methods_in_powers_of_ten": 3.1, "in_ωB97M-V": {"set_by": "the products' parting", "ΔH_kJ_per_mol": 386, "log10_of_the_prefactor_of_exp(−ΔH/RT)_per_s": 18.6}}}, "species": [{"species": "SiMe3(NEtMe)", "name": "(ethylmethylamino)trimethylsilane", "formula": "C6H17NSi", "spin": "singlet", "starts_relaxed": {"by the learned potential": 32, "by DFT, until clearly higher": 3}, "in_PBE0-D3(BJ)": {"bonds_to_the_centre": [{"ligand": "Me", "count": 3, "distances_Å": {"Si–C": 1.878}, "bond_order": 0.84, "relaxed_force_constant_N_per_m": 275, "ligand's_intrinsic_charge_e": -0.32}, {"ligand": "NEtMe", "count": 1, "distances_Å": {"Si–N": 1.733}, "bond_order": 0.85, "relaxed_force_constant_N_per_m": 386, "ligand's_intrinsic_charge_e": -0.36}], "angles_degrees": {"C–Si–C": [108, 109, 110], "C–Si–N": [108, 109, 112]}, "centre's_charge_e": {"intrinsic": 1.28, "Bader": 2.93}, "dipole_moment_D": 0.25, "highest_filled_level_eV": -5.97, "orbital_gap_eV": 5.73, "zero_point_energy_kJ_per_mol": 582.0, "entropy_at_298_K_J_per_mol_K": 461, "strongest_harmonic_infrared_bands_[cm⁻¹,km/mol]": [[853, 162], [865, 110], [1042, 101], [1275, 104], [3127, 78]], "atoms_Å": "Si 0.000 0.000 0.000; C -1.017 -0.250 1.560; H -0.381 -0.484 2.417; H -1.593 0.646 1.803; H -1.723 -1.075 1.439; C 1.129 1.473 0.234; H 0.575 2.383 0.475; H 1.813 1.277 1.064; H 1.732 1.664 -0.656; C 1.020 -1.547 -0.276; H 1.673 -1.726 0.581; H 1.644 -1.447 -1.166; H 0.397 -2.436 -0.399; C -2.521 2.258 -1.204; C -1.314 1.611 -1.870; N -0.988 0.284 -1.394; C -1.902 -0.740 -1.838; H -3.420 1.651 -1.325; H -2.349 2.391 -0.133; H -2.724 3.240 -1.638; H -1.487 1.556 -2.954; H -0.443 2.256 -1.737; H -1.983 -0.738 -2.932; H -2.918 -0.633 -1.433; H -1.541 -1.728 -1.543"}}, {"species": "SiMe2(NEtMe)", "name": "(ethylmethylamido)dimethylsilicon", "formula": "C5H14NSi", "spin": "doublet", "⟨S²⟩_in_ωB97M-V": 0.752, "starts_relaxed": {"by the learned potential": 32, "by DFT, until clearly higher": 2}, "in_PBE0-D3(BJ)": {"bonds_to_the_centre": [{"ligand": "Me", "count": 2, "distances_Å": {"Si–C": 1.882}, "bond_order": 0.92, "relaxed_force_constant_N_per_m": 263, "ligand's_intrinsic_charge_e": -0.29}, {"ligand": "NEtMe", "count": 1, "distances_Å": {"Si–N": 1.732}, "bond_order": 0.97, "relaxed_force_constant_N_per_m": 390, "ligand's_intrinsic_charge_e": -0.3}], "angles_degrees": {"C–Si–C": [110], "C–Si–N": [109]}, "centre's_charge_e": {"intrinsic": 0.87, "Bader": 2.13}, "centre's_intrinsic_spin_population": 0.74, "dipole_moment_D": 1.07, "highest_filled_level_eV": -4.57, "orbital_gap_eV": 3.3, "zero_point_energy_kJ_per_mol": 484.1, "entropy_at_298_K_J_per_mol_K": 433, "strongest_harmonic_infrared_bands_[cm⁻¹,km/mol]": [[1044, 106], [1228, 59], [1259, 54], [2990, 164], [3051, 59]], "atoms_Å": "Si 0.000 0.000 0.000; C 1.026 -0.677 1.425; H 1.423 0.141 2.034; H 0.395 -1.303 2.060; H 1.862 -1.291 1.088; C -1.429 1.017 0.679; H -1.063 1.913 1.191; H -2.135 1.323 -0.093; H -1.979 0.412 1.403; C 3.431 1.531 -0.907; C 2.331 0.589 -1.369; N 1.004 1.020 -0.975; C 0.469 2.080 -1.794; H 3.438 1.604 0.182; H 3.296 2.536 -1.311; H 4.408 1.171 -1.236; H 2.517 -0.406 -0.959; H 2.373 0.479 -2.462; H 0.409 1.790 -2.852; H -0.533 2.352 -1.463; H 1.086 2.982 -1.732"}}, {"species": "Me", "name": "methyl radical", "formula": "CH3", "smiles": "[CH3]", "spin": "doublet", "⟨S²⟩_in_ωB97M-V": 0.753}], "run_times": ["search over shapes, conformers and spins, with the learned potential OrbMol-v2, 3 runs (4 to 25 atoms): 14 to 93 s each on 4 vCPUs (AMD EPYC).", "PBE0-D3(BJ) relaxations and vibrations, in the DFT code, 2 runs (21 to 25 atoms): 145 to 176 s each on 8 vCPUs (AMD EPYC).", "single points in four functionals, with PBE0's charges and bond orders, in the DFT code, 2 runs (21 to 25 atoms): 75 to 146 s each on 8 vCPUs (AMD EPYC).", "PBE0-D3(BJ) relaxations and vibrations, in the DFT code (4 atoms): 14 s on 4 vCPUs (Intel Xeon).", "single points in four functionals, with PBE0's charges and bond orders, in the DFT code (4 atoms): 15 s on 4 vCPUs (AMD EPYC).", "CCSD(T) in a triple-zeta basis, and MP2 in a quadruple-zeta one, in the DFT code, 2 runs (21 to 25 atoms): 381 to 795 s each on 32 vCPUs (AMD EPYC).", "CCSD(T) in a triple-zeta basis, and MP2 in a quadruple-zeta one, in the DFT code, in which at least one calculation stopped for want of memory (21 atoms): 137 s on 16 vCPUs (AMD EPYC).", "CCSD(T) in a triple-zeta basis, and MP2 in a quadruple-zeta one, in the DFT code (4 atoms): 4 s on 4 vCPUs (AMD EPYC).", "PBE0-D3(BJ) single points of the two unrelaxed fragments, in the DFT code (21 atoms): 10 s on 8 vCPUs (AMD EPYC)."]}